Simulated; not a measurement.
{"formula": "Ti2CS", "space_group": "P6_3/mmc", "property": "the elastic constants, and the bulk, shear and Young's moduli", "method": {"name": "small strains, starting from the crystal as relaxed in PBE+D3", "program": "our DFT code", "run_in": "PBE+D3", "as_run": ["Our DFT code strained the relaxed crystal, in PBE+D3."], "in_general": "The cell is strained slightly along each independent direction, its atoms are relaxed, and the elastic constants are read from the stresses, in the ground state's own method and magnetic order. The moduli are Hill's means for a dense polycrystal at 0 K. They say how a perfect crystal gives at first, and nothing of when it yields or breaks. Our DFT code, VASP or ABINIT gives the forces and stresses, and our own scripts fit the constants to them. Outside our DFT code they also relax the atoms, and they correct VASP's stress for its cutoff."}, "notes": ["Our DFT code strained the relaxed crystal, in PBE+D3."], "values": {"bulk_modulus_in_GPa": 195, "shear_modulus_in_GPa": 147, "Young's_modulus_in_GPa": 352}, "structure": {"cell": {"a": 3.163, "c": 11.133}, "sites": [["Ti", "4f", "1/3", "2/3", 0.5998], ["C", "2a", 0, 0, 0], ["S", "2c", "1/3", "2/3", 0.25]], "relaxed_in": "PBE+D3", "starting_structure": "a measured one from the Crystallography Open Database"}, "notes_on_the_results": {"notes": ["Elastic constants in GPa (atoms relaxed under strains of about 2%, x along a and y in the plane of a and b): C₁₁ = 356, C₁₂ = 104, C₁₃ = 115, C₃₃ = 381, C₄₄ = 183.", "A polycrystal, by Hill's mean: bulk modulus 195 GPa, shear modulus 147 GPa, Young's modulus 352 GPa, Poisson's ratio 0.20."]}, "run_times": {"this_calculation": ["Our DFT code, PBE+D3 relaxation in a fixed cell for the elastic constants, 4 runs (8 atoms, 2,646 k-points): from 6 s (3 steps) to 58 s (4 steps) on 16 vCPUs, summing to 1.7 min."]}}